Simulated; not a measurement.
{"formula": "C17H18N2OS", "space_group": "P-1", "property": "electric field gradients and quadrupole couplings", "method": {"name": "r²SCAN+rVV10", "program": "dft", "known_error": "In our tests on 74 crystals, 83 quadrupole couplings of various elements lay typically 10% from the measured ones, and within 25% four times in five, though small ones can be far off."}, "notes": ["The gradients are for atoms at rest. Vzz is the tensor's principal value of largest size. A coupling is the size of eQVzz/h, for the isotope's tabulated quadrupole moment Q (Stone, IAEA, INDC(NDS)-0833, 2021). A site's number counts its element's sites in the structure's order.", "Our tests had no ²H, and no ¹⁴N in a molecule. Where water or a CH₃, NH₃ or NH₄ group turns, a measured coupling is an average, and can be far smaller.", "The remaining notes are on the crystal's structure and ground state.", "In a crystal of molecules, the gap in r²SCAN+rVV10 was typically 35 to 45% narrower than by G₀W₀ in our tests."], "caution": "Some of these results are doubtful; see the notes after them.", "structure": {"cell": {"a": 7.107, "b": 8.947, "c": 12.67, "alpha": 98.11, "beta": 107.35, "gamma": 96.71}, "sites": [["C", "2i", 0.0091, 0.0642, 0.3262], ["C", "2i", 0.0299, 0.223, 0.3289], ["C", "2i", 0.0805, 0.6875, 0.6214], ["C", "2i", 0.1315, 1.0018, 0.6301], ["C", "2i", 0.1269, 0.4759, 0.8996], ["C", "2i", 0.1614, 0.2943, 0.2715], ["C", "2i", 0.1339, 0.3328, 0.9296], ["C", "2i", 0.1406, -0.0311, 0.2837], ["C", "2i", 0.2203, 0.756, 0.5785], ["C", "2i", 0.2468, 0.9137, 0.5842], ["C", "2i", 0.2711, 0.5377, 0.8575], ["C", "2i", 0.2832, 0.2501, 0.9185], ["C", "2i", 0.2899, 0.0987, 0.956], ["C", "2i", 0.4129, 0.7792, 0.1397], ["C", "2i", 0.418, 0.4542, 0.8434], ["C", "2i", 0.4281, 0.3102, 0.8736], ["C", "2i", 0.4413, 0.5082, 0.3063], ["H", "2i", 0.0101, 0.5391, 0.909], ["H", "2i", 0.0224, 0.2833, 0.963], ["H", "2i", 0.0616, 0.5647, 0.6191], ["H", "2i", 0.1497, 0.124, 0.6311], ["H", "2i", 0.1215, 0.8543, 0.303], ["H", "2i", 0.1081, -0.0413, 0.193], ["H", "2i", 0.1627, 0.0665, 0.9841], ["H", "2i", 0.2706, 0.6497, 0.8342], ["H", "2i", 0.2897, 0.0076, 0.8885], ["H", "2i", 0.2981, 0.021, 0.3223], ["H", "2i", 0.3081, 0.6871, 0.5411], ["H", "2i", 0.3346, 0.3822, 0.151], ["H", "2i", 0.3181, 0.4382, 0.4204], ["H", "2i", 0.3055, 0.7161, 0.17], ["H", "2i", 0.3319, 0.8093, 0.0597], ["H", "2i", 0.3547, 0.969, 0.5507], ["H", "2i", 0.426, 0.1034, 0.0263], ["H", "2i", 0.4791, 0.8867, 0.1996], ["O", "2i", 0.1467, 0.2443, 0.1733], ["N", "2i", 0.297, 0.4211, 0.3357], ["N", "2i", 0.4362, 0.4757, 0.1994], ["S", "2i", 0.3915, 0.3555, 0.595]], "relaxed_in": "r²SCAN+rVV10", "starting_structure": "a measured one from the Crystallography Open Database"}, "values": {"sites": {"C1": {"Vzz_1e21_V_per_m2": 3.06, "asymmetry": 0.29}, "C2": {"Vzz_1e21_V_per_m2": 1.61, "asymmetry": 0.99}, "C3": {"Vzz_1e21_V_per_m2": 3.0, "asymmetry": 0.18}, "C4": {"Vzz_1e21_V_per_m2": 3.03, "asymmetry": 0.07}, "C5": {"Vzz_1e21_V_per_m2": 2.84, "asymmetry": 0.11}, "C6": {"Vzz_1e21_V_per_m2": 3.59, "asymmetry": 0.73}, "C7": {"Vzz_1e21_V_per_m2": 2.74, "asymmetry": 0.19}, "C8": {"Vzz_1e21_V_per_m2": 0.83, "asymmetry": 0.42}, "C9": {"Vzz_1e21_V_per_m2": 2.88, "asymmetry": 0.1}, "C10": {"Vzz_1e21_V_per_m2": 3.24, "asymmetry": 0.16}, "C11": {"Vzz_1e21_V_per_m2": 2.56, "asymmetry": 0.29}, "C12": {"Vzz_1e21_V_per_m2": 2.69, "asymmetry": 0.34}, "C13": {"Vzz_1e21_V_per_m2": 0.61, "asymmetry": 0.91}, "C14": {"Vzz_1e21_V_per_m2": 0.71, "asymmetry": 0.67}, "C15": {"Vzz_1e21_V_per_m2": -2.79, "asymmetry": 0.56}, "C16": {"Vzz_1e21_V_per_m2": 2.61, "asymmetry": 0.26}, "C17": {"Vzz_1e21_V_per_m2": 2.49, "asymmetry": 0.89}, "H1": {"Vzz_1e21_V_per_m2": 2.9, "asymmetry": 0.05, "isotope": "2H", "quadrupole_coupling_size_MHz": 0.2, "highest_NQR_line_MHz": 0.153}, "H2": {"Vzz_1e21_V_per_m2": 2.87, "asymmetry": 0.07, "isotope": "2H", "quadrupole_coupling_size_MHz": 0.198, "highest_NQR_line_MHz": 0.152}, "H3": {"Vzz_1e21_V_per_m2": 2.81, "asymmetry": 0.06, "isotope": "2H", "quadrupole_coupling_size_MHz": 0.194, "highest_NQR_line_MHz": 0.149}, "H4": {"Vzz_1e21_V_per_m2": 2.78, "asymmetry": 0.07, "isotope": "2H", "quadrupole_coupling_size_MHz": 0.192, "highest_NQR_line_MHz": 0.147}, "H5": {"Vzz_1e21_V_per_m2": 2.8, "asymmetry": 0.04, "isotope": "2H", "quadrupole_coupling_size_MHz": 0.194, "highest_NQR_line_MHz": 0.147}, "H6": {"Vzz_1e21_V_per_m2": 2.83, "asymmetry": 0.03, "isotope": "2H", "quadrupole_coupling_size_MHz": 0.196, "highest_NQR_line_MHz": 0.148}, "H7": {"Vzz_1e21_V_per_m2": 2.82, "asymmetry": 0.05, "isotope": "2H", "quadrupole_coupling_size_MHz": 0.195, "highest_NQR_line_MHz": 0.148}, "H8": {"Vzz_1e21_V_per_m2": 2.88, "asymmetry": 0.07, "isotope": "2H", "quadrupole_coupling_size_MHz": 0.199, "highest_NQR_line_MHz": 0.153}, "H9": {"Vzz_1e21_V_per_m2": 2.77, "asymmetry": 0.03, "isotope": "2H", "quadrupole_coupling_size_MHz": 0.191, "highest_NQR_line_MHz": 0.145}, "H10": {"Vzz_1e21_V_per_m2": 2.78, "asymmetry": 0.04, "isotope": "2H", "quadrupole_coupling_size_MHz": 0.192, "highest_NQR_line_MHz": 0.146}, "H11": {"Vzz_1e21_V_per_m2": 2.85, "asymmetry": 0.05, "isotope": "2H", "quadrupole_coupling_size_MHz": 0.197, "highest_NQR_line_MHz": 0.15}, "H12": {"Vzz_1e21_V_per_m2": 3.01, "asymmetry": 0.18, "isotope": "2H", "quadrupole_coupling_size_MHz": 0.208, "highest_NQR_line_MHz": 0.165}, "H13": {"Vzz_1e21_V_per_m2": 3.03, "asymmetry": 0.2, "isotope": "2H", "quadrupole_coupling_size_MHz": 0.209, "highest_NQR_line_MHz": 0.168}, "H14": {"Vzz_1e21_V_per_m2": 2.84, "asymmetry": 0.04, "isotope": "2H", "quadrupole_coupling_size_MHz": 0.196, "highest_NQR_line_MHz": 0.149}, "H15": {"Vzz_1e21_V_per_m2": 2.77, "asymmetry": 0.03, "isotope": "2H", "quadrupole_coupling_size_MHz": 0.192, "highest_NQR_line_MHz": 0.145}, "H16": {"Vzz_1e21_V_per_m2": 2.88, "asymmetry": 0.05, "isotope": "2H", "quadrupole_coupling_size_MHz": 0.199, "highest_NQR_line_MHz": 0.152}, "H17": {"Vzz_1e21_V_per_m2": 2.79, "asymmetry": 0.03, "isotope": "2H", "quadrupole_coupling_size_MHz": 0.193, "highest_NQR_line_MHz": 0.146}, "H18": {"Vzz_1e21_V_per_m2": 2.76, "asymmetry": 0.03, "isotope": "2H", "quadrupole_coupling_size_MHz": 0.191, "highest_NQR_line_MHz": 0.145}, "O": {"Vzz_1e21_V_per_m2": -15.1, "asymmetry": 0.13, "isotope": "17O", "quadrupole_coupling_size_MHz": 9.34, "highest_NQR_line_MHz": 2.79}, "N1": {"Vzz_1e21_V_per_m2": -6.31, "asymmetry": 0.51, "Vzz_axis": "at 86° to the line to its nearest atom, an H", "isotope": "14N", "quadrupole_coupling_size_MHz": 3.12, "highest_NQR_line_MHz": 2.74}, "N2": {"Vzz_1e21_V_per_m2": -6.97, "asymmetry": 0.45, "Vzz_axis": "at 87° to the line to its nearest atom, an H", "isotope": "14N", "quadrupole_coupling_size_MHz": 3.44, "highest_NQR_line_MHz": 2.97}, "S": {"Vzz_1e21_V_per_m2": 20.1, "asymmetry": 0.84, "isotope": "33S", "quadrupole_coupling_size_MHz": 33.8, "highest_NQR_line_MHz": 18.8}}}, "ground_state": {"method": "r²SCAN+rVV10", "program": "dft", "energy_above_hull_meV_per_atom": 147, "magnetic_order": "none"}, "notes_on_the_results": {"notes": ["By Löwdin's projections, N1's p orbital along the axis of Vzz holds 1.56 electrons, and the two across it 1.24 each on average; N2's p orbital along the axis of Vzz holds 1.57 electrons, and the two across it 1.24 each on average. These counts move charge from anions to cations, so they compare only between sites with like neighbours, and to about 0.03 electron. In our tests such counts followed large changes of a gradient, but not always those of about 10%.", "Where the asymmetry is near 1, Vzz's sign and axis say little.", "The remaining notes are on the crystal's structure and ground state.", "The crystal's relaxation moved far from the starting structure.", "Its volume ends 7% smaller than in the measured structure from which it began. The calculation leaves out thermal and zero-point expansion."]}, "run_times": {"this_property": ["r²SCAN+rVV10 single point with electric field gradients (78 atoms, 72 k-points): 64 s on 16 vCPUs (Intel Xeon).", "r²SCAN+rVV10 single point (78 atoms, 72 k-points): 43 s on 16 vCPUs (AMD EPYC).", "Together these used 29 vCPU-minutes."]}}